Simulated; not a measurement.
{"formula": "CuAuAl2Te4", "space_group": "I-4", "property": "Bader charges", "method": {"name": "r²SCAN+rVV10, with Bader's analysis of the density", "program": "our DFT code", "known_error": "In our tests on over 100 crystals, our DFT code's and VASP's mean charges of an element differed by 0.01 e in the median, and by about 0.3 e at most, in perchlorates, where our DFT code's match a calculation with all the electrons."}, "notes": ["A Bader charge is not an oxidation state: in a salt it's usually smaller, and in an alloy it also counts how the atoms share the space.", "Our own script averages the atoms' charges, and gives any maximum of the density on a bond between two like atoms of a non-metal or metalloid to those atoms.", "The values leave out spin–orbit coupling.", "The remaining notes are on the crystal's structure and ground state.", "r²SCAN+rVV10 puts Cu's and Ag's filled d levels too high, so such a compound's gap is typically 0.6 to 1.1 eV too narrow, and can close.", "With spin–orbit coupling a gap in r²SCAN+rVV10 is usually too narrow, so it needn't be nearer the real one than the gap without."], "values": {"mean_charges_e": {"Cu": 0.23, "Au": -0.26, "Al": 1.97, "Te": -0.98}, "mean_basin_volumes_Å3": {"Cu": 16.9, "Au": 28.6, "Al": 8.7, "Te": 40.8}}, "structure": {"cell": {"a": 6.12, "c": 12.072}, "sites": [["Cu", "2a", 0, 0, 0], ["Au", "2c", 0, 0.5, 0.25], ["Al", "2b", 0, 0, 0.5], ["Al", "2d", 0, 0.5, 0.75], ["Te", "8g", 0.2388, 0.2521, 0.88]], "relaxed_in": "r²SCAN+rVV10", "starting_structure": "a calculated one from the Open Quantum Materials Database"}, "ground_state": {"method": "r²SCAN+rVV10", "program": "our DFT code", "energy_above_hull_meV_per_atom": 24, "magnetic_order": "none"}, "run_times": {"this_property": ["Our DFT code, r²SCAN+rVV10 single point with Bader charges (8 atoms, 200 k-points): 39 s on 4 vCPUs (AMD EPYC)."]}}